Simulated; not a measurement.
{"formula": "La2Zn2Ga", "space_group": "C2/m", "property": "magnetic ground state among collinear orders", "method": {"name": "r²SCAN", "program": "dft", "known_error": "On metals with no moment on V to Ni or in an f shell in our tests, it told rightly whether a magnet has a net moment or is an antiferromagnet in 4 of 7, gave moments to 7 of 18 that have no magnetic order, and made weak magnets' moments several times too large. Its competing phases and elements may have used any of our builds. Put on one zero, their energies agreed within 0.13 meV per atom in nine of ten, but about one magnetic run in fifty ended in another state."}, "notes": ["The moments are spins alone, and a site's is that within a sphere whose radius is about 0.4 of its atom's shortest bond.", "A label such as La1 counts that element's sites, in the structure's order."], "caution": "Some of these results are doubtful; see the notes after them.", "structure": {"cell": {"a": 11.113, "b": 4.617, "c": 10.246, "beta": 114.2}, "sites": [["La", "4i", 0.0834, 0, 0.3656], ["La", "4i", 0.1861, 0, 0.0552], ["Zn", "4i", 0.3911, 0, 0.3832], ["Zn", "4i", 0.4832, 0, 0.8665], ["Ga", "4i", 0.2313, 0, 0.7131]], "relaxed_in": "r²SCAN", "starting_structure": "a calculated one from the Alexandria database"}, "values": {"magnetic_order": "ferromagnetic", "kind_of_order_is_decided_in_this_method": false, "net_moment_μB_per_formula_unit": 0.59, "magnetisation_T": 0.057, "site_moments_μB": {"La1": 0.09, "La2": 0.08, "Zn2": 0.03}, "spin_polarisation_at_fermi_level_percent": -14, "list_of_orders": [{"order": "parallel spins", "energy_meV_per_magnetic_atom": 0}, {"order": "no moments", "energy_meV_per_magnetic_atom": 3.9}]}, "ground_state": {"method": "r²SCAN", "program": "dft", "energy_above_hull_meV_per_atom": 57}, "notes_on_the_results": {"notes": ["A second start reached a lower form with another magnetic state, so the kind of order isn't decided.", "By their coarse meshes of k-points, the list's energies can be several meV off.", "The polarisation is averaged over about 0.1 eV, and is negative since it favours the minority spin.", "Started from a learned potential's guess instead, DFT relaxes the crystal into another form, with space group C2/m and 24.47 Å³ per atom, which is 23 meV per atom lower. That form has no moments.", "Another structure of this formula, one from Alexandria in space group C2/m too but with its atoms arranged differently, lies 23 meV per atom below the crystal.", "The magnetic order is undecided, since the lowest states are too close to rank with confidence. One of them has no moments, and the values are for another. DFT often gives a metal weak moments that the real one lacks, so this one's may not be real.", "No state is clearly lower than this one, of those found from seven collinear starts. The list's distances and energies, per La, are from rougher runs with fewer k-points, on the structure relaxed from parallel spins. With the two compared states relaxed and with the full k-points, the best other state lies 2.6 meV per La higher. Most of the moment lies outside the spheres of the atoms that count as magnetic, so these energies aren't couplings between those atoms' spins. One rougher run, whose opposed spins are slight within the atomic spheres, ended 0.9 meV per La below parallel spins, and isn't counted among the other states."]}}